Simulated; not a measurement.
{"subject": "A step of wet etching: the Si–O bond of Si(OSiH₃)₃–OH, attacked in water by two HF, with 3 further water molecules", "context": "The cluster is a free molecule that stands for one site of SiO₂, with no lattice to hold it. The etchant is met in concentrated HF. Clusters and etchants are crossed systematically, so this needn't be a workable etch, and one step's rate isn't a film's etch rate.", "cluster_smiles": "[SiH3]O[Si:1](O[SiH3])(O[SiH3])[OH:2]", "etchant_smiles": "[FH:3].F", "numbered_atoms": "1 is the centre, 2 leaves it, and 3 or an atom like it attacks. Protons on N, O, S and halogens are free to move, so the names are of the starting forms.", "total_charge": 0, "method": {"search": "A learned potential (OrbMol-v2), with a correction for the solvent that we fitted to DFT, searched at random for the complexes, intermediates and saddles, with protons passing directly or by way of the other molecules. It kept only paths on which the named etchant breaks the named bond, though a water may bind the centre too, and which leave the cluster's other bonds whole. So an attack by another of the molecules, on another bond or on a capping group may be faster. Most of that search ran on a quicker network that we taught to copy the potential, which then refined the lowest. All structures are closed shells, so no path by way of radicals, or of the solid's own electrons and holes, was searched.", "structures_and_vibrations": "B3LYP-D4 in PySCF, in a C-PCM continuum of water with SMD's radii (but at least 2 Å for metals), then converged the lowest candidates, followed each saddle downhill to both its ends by relaxations in short steps, and gave the vibrations, by differences of its forces. Its basis is def2-SVP on H to F, and def2-TZVP on heavier atoms without the main groups' f functions, with diffuse functions on N, chalcogens and halogens. Every structure, vibration and energy here is from DFT or beyond. ", "energies": "Final energies are single points by PySCF, in the def2-TZVPD basis with density fitting, in SMD's continuum of water at 25 °C, with SMD18's radii for Br and I and at least 2 Å for each metal. Elements past Kr have def2's scalar-relativistic core potentials, and there is no other relativity, no spin–orbit coupling and no counterpoise correction. The second continuum is C-PCM, with 1.2 times the van der Waals radii (1.32 Å for H, and at least 2.4 Å for metals) and no surface tensions. The values in a vacuum are on the same structures. There most ions with two or more negative charges don't bind their last electrons, which only the basis holds in. CCSD(T) is a composite estimate of its basis limit in a vacuum, with ωB97M-V's solvation energy added: Hartree–Fock in quadruple zeta, MP2's correlation extrapolated from triple and quadruple zeta (both by PySCF), and Psi4's DLPNO-CCSD(T) less its local MP2 in triple zeta, with its normal cut-offs, but for a tight one on pairs and looser ones on triples. The bases are jun-cc-pV(n+d)Z for H, B to F and Al to Cl, cc-pwCVnZ for the d block, and aug-cc-pwCVnZ less its highest diffuse shell for the heavier p block, with core potentials from Cu on. The d block's outer cores and the heavier p block's d shells are correlated, and other cores are frozen. On 14 small reactions of ours, the local approximation was 0.014 eV (0.6% of their mean size) from canonical CCSD(T) on average, and at most 0.04 eV (3%), and bound every complex a little too weakly.", "charges_and_bond_orders": "Charges, Wiberg's bond orders (both in intrinsic atomic orbitals) and frontier levels are ωB97M-V's in SMD. Atoms are numbered by their lines in that point's own structure, and angles are in degrees.", "free_energies": "A free energy adds to each method's energy the zero-point and thermal terms of a rigid rotor and harmonic oscillator, with Grimme's free-rotor entropy for soft modes, at 1 mol/L. Each state is the lowest arrangement that was found for it, with no symmetry number or entropy of conformers, so values are for one bond. Changes of conformer and of hydrogen bonds, the moves of protons away from an intermediate's centre or within the reactants' and products' complexes, and a metal's uptake of water are all taken to be fast.", "barriers_and_rates": "The barrier is the largest rise in free energy along the path, from the separate reactants, their complex, or any intermediate that is reached before that rise's top. B3LYP-D4, with estimated thermal terms, judges which minima off the path are so reached. But where such a minimum seemed deep enough to raise the barrier, and its way in lay within about 30 kJ/mol of that top, ωB97M-V at 25 °C settles it for all methods. Every method's barrier is along the path that is lowest by ωB97M-V, which needn't be its own lowest. Rates are Eyring's, with no tunnelling or recrossing. The continuum is that of pure water at 25 °C at every temperature, which is a rough stand-in for a hot or concentrated bath, and its own entropy is counted in the energy. Bringing molecules together costs a gas's entropy here, so a barrier from the separate reactants probably grows too fast with temperature, by roughly 15 kJ/mol in 100 K, and these rates give no reliable activation energy."}, "known_errors": "These calculations missed their check against measurements, in every method. On 31 measured rates of molecules in water, ωB97M-V's barriers are 13 kJ/mol (17%) off on average, which is over a hundredfold in rate. It orders 49 of 53 clearly different pairs of molecules' rates rightly, but its differences are about as far off as the measured ones are large. Against 19 etch rates of Si, Ge and their compounds, each taken as one site's barrier, it's 27 kJ/mol (30%) off, and orders only 16 of 21 clear pairs rightly, so it doesn't predict selectivities. Its 22 activation energies are 30 kJ/mol (51%) too low on average. No molecule tested an oxidation, fluoride's attack on Si, or any bond of Si or Ge but Si–O, and nothing tested HfO₂, ZrO₂, a low-k film or any III–V compound but AlN. For Si–O bonds, ωB97M-V's barriers are 13 kJ/mol (19%) too high on average for four methylsiloxanes with H₃O⁺ and OH⁻, but 30 (30%) too low against six etch rates of silica. In our own tests, three new searches in place of the one, with an earlier and less thorough way of following them up, moved 102 barriers by 4 kJ/mol (6%) on average, 13 of them by over 10, and by at most 26. Converging and vibrating the structures again in a triple-zeta basis on every atom moved 21 smaller cases' barriers by 1.2 kJ/mol (1.4%) on average, and by at most 4. The forces leave out the grid's response. Adding it, on a finer grid, moved 34 structures' free energies by 0.3 kJ/mol on average (0.4% of a typical barrier), and by at most 3.", "separate_reactants": {"about": "The zero of every level is the cluster alone at 1 mol/L, and the etchant together with its waters at 1 mol/L, each in the continuum. That leaves out the coming together of HF and HF from a dilute bath, whose free energy is +4 kJ/mol by ωB97M-V at 1 mol/L, from three waters round each.", "cluster": {"centre": "Si2", "centre's_charge": 1.96, "centre's_neighbours": [{"atoms": "Si2–O1", "group": "OH, which leaves", "length_ang": 1.63, "bond_order": 0.76, "charge": -0.91, "hydrogen_bonds_accepted": 0}, {"atoms": "Si2–O3", "group": "O(Si)", "length_ang": 1.622, "bond_order": 0.72, "charge": -1.02, "hydrogen_bonds_accepted": 0, "angle_from_the_leaving_atom": 111}, {"atoms": "Si2–O5", "group": "O(Si)", "length_ang": 1.616, "bond_order": 0.73, "charge": -1.02, "hydrogen_bonds_accepted": 0, "angle_from_the_leaving_atom": 106}, {"atoms": "Si2–O7", "group": "O(Si)", "length_ang": 1.622, "bond_order": 0.72, "charge": -1.02, "hydrogen_bonds_accepted": 0, "angle_from_the_leaving_atom": 111}], "highest_filled_eV": -11.045, "lowest_empty_eV": 0.694}, "etchant_with_its_waters": {"molecules": "2 HF + 3 H₂O", "highest_filled_eV": -11.835}}, "mechanism": "associative: the centre takes a new group, and the bond breaks afterwards", "lowest_path_found": [{"point": "the reactants' complex", "molecules": "Si₄H₁₀O₄ + HF₂⁻ + H₃O⁺ + 2 H₂O", "free_energy_at_25_C_kJ_per_mol": {"ωB97M-V": 30.8, "PBE0-D3(BJ)": 23.5, "r²SCAN-D4": 22.5, "LC-ωPBE-D3(BJ)": 28.6, "ωB97M-V in C-PCM": 37.8}, "energy_without_thermal_terms_by_ωB97M-V_kJ_per_mol": -33.6, "centre": "Si3", "centre's_charge": 1.95, "centre's_neighbours": [{"atoms": "Si3–O8", "group": "OH, which leaves", "length_ang": 1.626, "bond_order": 0.76, "charge": -0.9, "hydrogen_bonds_accepted": 1}, {"atoms": "Si3–O2", "group": "O(Si)", "length_ang": 1.641, "bond_order": 0.69, "charge": -1.01, "hydrogen_bonds_accepted": 1, "angle_from_the_leaving_atom": 110}, {"atoms": "Si3–O4", "group": "O(Si)", "length_ang": 1.617, "bond_order": 0.73, "charge": -1.01, "hydrogen_bonds_accepted": 0, "angle_from_the_leaving_atom": 111}, {"atoms": "Si3–O6", "group": "O(Si)", "length_ang": 1.61, "bond_order": 0.75, "charge": -1.01, "hydrogen_bonds_accepted": 0, "angle_from_the_leaving_atom": 108}], "imaginary_modes_counted_as_real_per_cm": ["4i"]}, {"point": "saddle 1", "what": "Between the two ends of its descents, Si3–F9 forms.", "unstable_mode_per_cm": "147i", "that_mode_mostly_changes": ["Si3–F9"], "free_energy_at_25_C_kJ_per_mol": {"ωB97M-V": 65.2, "PBE0-D3(BJ)": 70.7, "r²SCAN-D4": 60.3, "LC-ωPBE-D3(BJ)": 71.0, "ωB97M-V in C-PCM": 76.6}, "energy_without_thermal_terms_by_ωB97M-V_kJ_per_mol": -15.4, "centre": "Si3", "centre's_charge": 1.9, "centre's_neighbours": [{"atoms": "Si3–O8", "group": "OH, which leaves", "length_ang": 1.666, "bond_order": 0.7, "charge": -0.85, "hydrogen_bonds_accepted": 1}, {"atoms": "Si3–O2", "group": "O(Si)", "length_ang": 1.632, "bond_order": 0.72, "charge": -1.01, "hydrogen_bonds_accepted": 0, "angle_from_the_leaving_atom": 117}, {"atoms": "Si3–O4", "group": "O(Si)", "length_ang": 1.63, "bond_order": 0.73, "charge": -1.0, "hydrogen_bonds_accepted": 0, "angle_from_the_leaving_atom": 119}, {"atoms": "Si3–O6", "group": "O(Si)", "length_ang": 1.69, "bond_order": 0.61, "charge": -1.01, "hydrogen_bonds_accepted": 1, "angle_from_the_leaving_atom": 96}, {"atoms": "Si3–F9", "group": "F", "length_ang": 2.156, "bond_order": 0.23, "charge": -0.6, "hydrogen_bonds_accepted": 1, "angle_from_the_leaving_atom": 80}]}, {"point": "intermediate 1", "what": "an adduct", "molecules": "Si₄H₁₀O₄F⁻ + HF + H₃O⁺ + 2 H₂O", "free_energy_at_25_C_kJ_per_mol": {"ωB97M-V": 52.6, "PBE0-D3(BJ)": 53.8, "r²SCAN-D4": 43.0, "LC-ωPBE-D3(BJ)": 54.5, "ωB97M-V in C-PCM": 62.7}, "energy_without_thermal_terms_by_ωB97M-V_kJ_per_mol": -28.3, "centre": "Si3", "centre's_charge": 1.9, "centre's_neighbours": [{"atoms": "Si3–O8", "group": "OH, which leaves", "length_ang": 1.682, "bond_order": 0.68, "charge": -0.85, "hydrogen_bonds_accepted": 1}, {"atoms": "Si3–O2", "group": "O(Si)", "length_ang": 1.68, "bond_order": 0.65, "charge": -1.0, "hydrogen_bonds_accepted": 1, "angle_from_the_leaving_atom": 118}, {"atoms": "Si3–O4", "group": "O(Si)", "length_ang": 1.665, "bond_order": 0.67, "charge": -1.0, "hydrogen_bonds_accepted": 0, "angle_from_the_leaving_atom": 123}, {"atoms": "Si3–O6", "group": "O(Si)", "length_ang": 1.769, "bond_order": 0.52, "charge": -0.98, "hydrogen_bonds_accepted": 1, "angle_from_the_leaving_atom": 89}, {"atoms": "Si3–F9", "group": "F", "length_ang": 1.747, "bond_order": 0.47, "charge": -0.63, "hydrogen_bonds_accepted": 0, "angle_from_the_leaving_atom": 89}]}, {"point": "saddle 2", "what": "Between the two ends of its descents, H26 moves from O11 to F10 and H30 moves from O13 to O8.", "unstable_mode_per_cm": "183i", "that_mode_mostly_changes": ["O8–H30", "F10–H26", "O11–H26", "O13–H30"], "free_energy_at_25_C_kJ_per_mol": {"ωB97M-V": 52.7, "PBE0-D3(BJ)": 54.2, "r²SCAN-D4": 39.7, "LC-ωPBE-D3(BJ)": 53.4, "ωB97M-V in C-PCM": 61.9}, "energy_without_thermal_terms_by_ωB97M-V_kJ_per_mol": -15.6, "centre": "Si3", "centre's_charge": 1.9, "centre's_neighbours": [{"atoms": "Si3–O8", "group": "OH, which leaves", "length_ang": 1.696, "bond_order": 0.64, "charge": -0.81, "hydrogen_bonds_accepted": 1}, {"atoms": "Si3–O2", "group": "O(Si)", "length_ang": 1.664, "bond_order": 0.67, "charge": -1.01, "hydrogen_bonds_accepted": 0, "angle_from_the_leaving_atom": 120}, {"atoms": "Si3–O4", "group": "O(Si)", "length_ang": 1.66, "bond_order": 0.68, "charge": -1.02, "hydrogen_bonds_accepted": 0, "angle_from_the_leaving_atom": 119}, {"atoms": "Si3–O6", "group": "O(Si)", "length_ang": 1.754, "bond_order": 0.53, "charge": -0.99, "hydrogen_bonds_accepted": 1, "angle_from_the_leaving_atom": 90}, {"atoms": "Si3–F9", "group": "F", "length_ang": 1.758, "bond_order": 0.46, "charge": -0.62, "hydrogen_bonds_accepted": 0, "angle_from_the_leaving_atom": 88}], "other_changing_bonds": [{"atoms": "O8–H30", "length_ang": 1.312, "bond_order": 0.32}, {"atoms": "F10–H26", "length_ang": 1.171, "bond_order": 0.38}, {"atoms": "O11–H26", "length_ang": 1.178, "bond_order": 0.45}, {"atoms": "O13–H30", "length_ang": 1.117, "bond_order": 0.51}]}, {"point": "intermediate 2", "what": "an adduct", "molecules": "Si₄H₁₁O₄F + HF + 3 H₂O", "free_energy_at_25_C_kJ_per_mol": {"ωB97M-V": 30.2, "PBE0-D3(BJ)": 38.6, "r²SCAN-D4": 29.2, "LC-ωPBE-D3(BJ)": 37.0, "ωB97M-V in C-PCM": 36.8}, "energy_without_thermal_terms_by_ωB97M-V_kJ_per_mol": -48.4, "centre": "Si3", "centre's_charge": 1.91, "centre's_neighbours": [{"atoms": "Si3–O8", "group": "OH₂, which leaves", "length_ang": 1.863, "bond_order": 0.42, "charge": -0.7, "hydrogen_bonds_accepted": 0}, {"atoms": "Si3–O2", "group": "O(Si)", "length_ang": 1.648, "bond_order": 0.7, "charge": -1.02, "hydrogen_bonds_accepted": 0, "angle_from_the_leaving_atom": 87}, {"atoms": "Si3–O4", "group": "O(Si)", "length_ang": 1.671, "bond_order": 0.66, "charge": -1.0, "hydrogen_bonds_accepted": 1, "angle_from_the_leaving_atom": 91}, {"atoms": "Si3–O6", "group": "O(Si)", "length_ang": 1.648, "bond_order": 0.7, "charge": -1.02, "hydrogen_bonds_accepted": 0, "angle_from_the_leaving_atom": 87}, {"atoms": "Si3–F10", "group": "F", "length_ang": 1.724, "bond_order": 0.48, "charge": -0.61, "hydrogen_bonds_accepted": 0, "angle_from_the_leaving_atom": 178}]}, {"point": "saddle 3", "what": "Between the two ends of its descents, Si3–O8 breaks.", "unstable_mode_per_cm": "114i", "that_mode_mostly_changes": ["Si3–O8"], "free_energy_at_25_C_kJ_per_mol": {"ωB97M-V": 38.9, "PBE0-D3(BJ)": 50.7, "r²SCAN-D4": 42.5, "LC-ωPBE-D3(BJ)": 49.5, "ωB97M-V in C-PCM": 41.7}, "energy_without_thermal_terms_by_ωB97M-V_kJ_per_mol": -36.9, "centre": "Si3", "centre's_charge": 1.95, "centre's_neighbours": [{"atoms": "Si3–O8", "group": "OH₂, which leaves", "length_ang": 2.283, "bond_order": 0.21, "charge": -0.74, "hydrogen_bonds_accepted": 0}, {"atoms": "Si3–O2", "group": "O(Si)", "length_ang": 1.621, "bond_order": 0.73, "charge": -1.01, "hydrogen_bonds_accepted": 0, "angle_from_the_leaving_atom": 80}, {"atoms": "Si3–O4", "group": "O(Si)", "length_ang": 1.64, "bond_order": 0.69, "charge": -1.0, "hydrogen_bonds_accepted": 1, "angle_from_the_leaving_atom": 83}, {"atoms": "Si3–O6", "group": "O(Si)", "length_ang": 1.62, "bond_order": 0.75, "charge": -1.01, "hydrogen_bonds_accepted": 0, "angle_from_the_leaving_atom": 82}, {"atoms": "Si3–F10", "group": "F", "length_ang": 1.654, "bond_order": 0.56, "charge": -0.61, "hydrogen_bonds_accepted": 0, "angle_from_the_leaving_atom": 179}]}, {"point": "the products' complex", "molecules": "Si₄H₉O₃F + HF + 4 H₂O", "free_energy_at_25_C_kJ_per_mol": {"ωB97M-V": 9.0, "PBE0-D3(BJ)": 17.2, "r²SCAN-D4": 8.4, "LC-ωPBE-D3(BJ)": 16.5, "ωB97M-V in C-PCM": 16.0}, "energy_without_thermal_terms_by_ωB97M-V_kJ_per_mol": -56.0, "centre": "Si3", "centre's_charge": 2.0, "centre's_neighbours": [{"atoms": "Si3–O8", "group": "OH₂, which leaves", "length_ang": 3.756, "bond_order": 0, "charge": -0.76, "hydrogen_bonds_accepted": 1}, {"atoms": "Si3–O2", "group": "O(Si)", "length_ang": 1.604, "bond_order": 0.76, "charge": -1.01, "hydrogen_bonds_accepted": 0}, {"atoms": "Si3–O4", "group": "O(Si)", "length_ang": 1.602, "bond_order": 0.76, "charge": -1.01, "hydrogen_bonds_accepted": 0}, {"atoms": "Si3–O6", "group": "O(Si)", "length_ang": 1.62, "bond_order": 0.73, "charge": -1.01, "hydrogen_bonds_accepted": 1}, {"atoms": "Si3–F10", "group": "F", "length_ang": 1.609, "bond_order": 0.62, "charge": -0.58, "hydrogen_bonds_accepted": 0}], "imaginary_modes_counted_as_real_per_cm": ["16i"]}], "barrier": {"at_25_C_kJ_per_mol": {"ωB97M-V": 65.2, "PBE0-D3(BJ)": 70.7, "r²SCAN-D4": 60.3, "LC-ωPBE-D3(BJ)": 71.0, "ωB97M-V in C-PCM": 76.6}, "range_over_the_methods_kJ_per_mol": 16.3, "that_range_as_percent_of_ωB97M-V's_barrier": 25, "by_ωB97M-V_it_runs": "from the separate reactants to saddle 1", "its_parts_by_ωB97M-V_kJ_per_mol": {"energy_in_a_vacuum": -8.2, "the_continuum": -7.2, "zero_point_energy": 16.0, "thermal_enthalpy": -4.9, "minus_T_times_entropy": 69.5}, "the_same_rise_by_the_structures'_B3LYP-D4_kJ_per_mol": 70.8}, "rates": [{"celsius": 25, "barrier_by_ωB97M-V_kJ_per_mol": 65.2, "log10_of_the_rate_per_second_with_1_mol_per_L_of_etchant_with_its_parts_together": {"ωB97M-V": 1.4, "PBE0-D3(BJ)": 0.4, "r²SCAN-D4": 2.2, "LC-ωPBE-D3(BJ)": 0.3, "ωB97M-V in C-PCM": -0.6}}, {"celsius": 80, "barrier_by_ωB97M-V_kJ_per_mol": 77.5, "log10_of_the_rate_per_second_with_1_mol_per_L_of_etchant_with_its_parts_together": {"ωB97M-V": 1.4, "PBE0-D3(BJ)": 0.6, "r²SCAN-D4": 2.1, "LC-ωPBE-D3(BJ)": 0.5, "ωB97M-V in C-PCM": -0.3}}], "another_path": {"mechanism": "associative: the centre takes a new group, and the bond breaks afterwards", "points": ["the reactants' complex", {"point": "saddle 4", "what": "Between the two ends of its descents, Si3–F10 forms, H25 moves from F10 to O12, H26 moves from O11 to O13, H27 moves from F9 to O8, H29 moves from O12 to O11 and H30 moves from O13 to F9.", "unstable_mode_per_cm": "185i", "that_mode_mostly_changes": ["Si3–F10", "F10–H25"], "free_energy_at_25_C_kJ_per_mol": {"ωB97M-V": 65.3, "PBE0-D3(BJ)": 73.8, "r²SCAN-D4": 60.8, "LC-ωPBE-D3(BJ)": 70.7, "ωB97M-V in C-PCM": 72.6}, "energy_without_thermal_terms_by_ωB97M-V_kJ_per_mol": -4.1, "centre": "Si3", "centre's_charge": 1.91, "centre's_neighbours": [{"atoms": "Si3–O8", "group": "OH, which leaves", "length_ang": 1.72, "bond_order": 0.58, "charge": -0.83, "hydrogen_bonds_accepted": 1}, {"atoms": "Si3–O2", "group": "O(Si)", "length_ang": 1.63, "bond_order": 0.73, "charge": -1.01, "hydrogen_bonds_accepted": 0, "angle_from_the_leaving_atom": 98}, {"atoms": "Si3–O4", "group": "O(Si)", "length_ang": 1.63, "bond_order": 0.73, "charge": -1.01, "hydrogen_bonds_accepted": 0, "angle_from_the_leaving_atom": 99}, {"atoms": "Si3–O6", "group": "O(Si)", "length_ang": 1.623, "bond_order": 0.71, "charge": -1.01, "hydrogen_bonds_accepted": 0, "angle_from_the_leaving_atom": 96}, {"atoms": "Si3–F10", "group": "F", "length_ang": 2.16, "bond_order": 0.21, "charge": -0.59, "hydrogen_bonds_accepted": 1, "angle_from_the_leaving_atom": 178}], "other_changing_bonds": [{"atoms": "O8–H27", "length_ang": 1.397, "bond_order": 0.26}, {"atoms": "F9–H27", "length_ang": 1.019, "bond_order": 0.55}, {"atoms": "F10–H25", "length_ang": 1.295, "bond_order": 0.28}, {"atoms": "O11–H29", "length_ang": 1.484, "bond_order": 0.21}, {"atoms": "O12–H25", "length_ang": 1.087, "bond_order": 0.55}, {"atoms": "O12–H29", "length_ang": 1.043, "bond_order": 0.62}]}, "intermediate 2", "saddle 3", "the products' complex"], "barrier_at_25_C_kJ_per_mol": {"ωB97M-V": 65.3, "PBE0-D3(BJ)": 73.8, "r²SCAN-D4": 60.8, "LC-ωPBE-D3(BJ)": 70.7, "ωB97M-V in C-PCM": 72.6}}, "net_reaction": {"about": "That bond's reaction with the neutral reagent, between separate molecules in the continuum with no explicit water, each at 1 mol/L but for water, which is pure. Against eight measured equilibria, ωB97M-V's net reactions are 28 kJ/mol (109%) too favourable for the four in which HF replaces a borate's OH, and 6 (47%) off on average for the rest. Against the NBS tables (Wagman et al., J. Phys. Chem. Ref. Data 11, Suppl. 2, 1982), ωB97M-V in SMD hydrates a lone HF 14 kJ/mol (43%) too weakly, and a water 4 kJ/mol (16%) too strongly, which by itself makes the side with HF too high.", "smiles": "F + O[Si](O[SiH3])(O[SiH3])O[SiH3] >> F[Si](O[SiH3])(O[SiH3])O[SiH3] + O", "free_energy_at_25_C_kJ_per_mol": {"ωB97M-V": -32.2, "PBE0-D3(BJ)": -30.5, "r²SCAN-D4": -34.5, "LC-ωPBE-D3(BJ)": -30.3, "CCSD(T)": -33.7, "ωB97M-V in C-PCM": -30.3}, "energy_without_thermal_terms_by_ωB97M-V_kJ_per_mol": -39.8}, "other_saddles_or_held_points": {"about": "These are the structures' own B3LYP-D4 energies, with no thermal terms, above the reactants' complex. None is on the paths above.", "list": [{"between": ["the reactants' complex", "the products' complex"], "is_a_saddle": true, "energy_kJ_per_mol": 61.6, "changing_bonds_ang": ["Si–F 2.17", "O–H 1.41", "F–H 1.01", "F–H 1.24", "O–H 1.12", "O–H 1.03", "O–H 1.52"]}]}, "starts_in_the_search": 8709, "series": ["Si–OH, with OH or OSiH₃ on the centre, in which what changes is the number of OSiH₃ groups on the centre", "Si(OSiH₃)₃–OH with each etchant"], "structures_ang": {"the separate cluster": ["O -2.136 1.673 -0.412", "Si -0.853 0.694 -0.181", "O -0.679 -0.334 -1.424", "Si -0.400 -1.881 -1.924", "O -1.164 -0.119 1.180", "Si -0.639 -0.753 2.608", "O 0.509 1.562 -0.025", "Si 2.131 1.660 -0.311", "H -2.162 2.243 -1.194", "H -0.120 -2.741 -0.749", "H 0.766 -1.879 -2.837", "H -1.598 -2.378 -2.639", "H -0.802 -2.225 2.562", "H 0.788 -0.408 2.813", "H -1.459 -0.191 3.706", "H 2.403 2.894 -1.083", "H 2.575 0.473 -1.080", "H 2.839 1.712 0.989"], "the reactants' complex": ["Si 0.280 2.702 -1.391", "O 0.122 1.296 -0.505", "Si 1.103 0.062 -0.048", "O 2.606 0.432 -0.518", "Si 4.157 0.852 -0.143", "O 1.062 -0.118 1.551", "Si 0.382 -0.186 3.047", "O 0.593 -1.326 -0.723", "F -0.561 -1.250 -3.046", "F -2.815 -1.337 -2.647", "O -1.232 -2.922 0.567", "O -3.129 -1.372 -0.181", "O -2.503 1.012 0.550", "H -1.045 3.357 -1.380", "H 0.686 2.369 -2.775", "H 1.298 3.571 -0.759", "H 4.406 2.228 -0.632", "H 5.076 -0.095 -0.814", "H 4.348 0.794 1.325", "H 1.442 0.065 4.048", "H -0.205 -1.532 3.255", "H -0.680 0.843 3.157", "H -0.471 -2.423 0.184", "H -1.640 -1.291 -2.871", "H 0.194 -1.306 -1.636", "H -2.403 -2.010 0.174", "H -1.083 -2.936 1.525", "H -3.033 -1.360 -1.204", "H -2.893 -0.431 0.150", "H -2.469 1.148 1.510", "H -1.589 1.164 0.232"], "saddle 1": ["Si 1.883 -1.570 0.475", "O 0.486 -0.747 0.761", "Si -0.833 -0.223 -0.045", "O -2.129 -1.208 -0.111", "Si -3.297 -1.828 0.878", "O -0.287 -0.395 -1.635", "Si -0.849 -1.310 -2.892", "O -1.071 1.425 -0.111", "F -1.545 0.131 1.959", "F 0.087 1.033 3.352", "O 1.203 2.744 -0.301", "O 2.201 1.938 1.893", "O 1.885 1.267 -2.272", "H 2.463 -1.928 1.789", "H 1.604 -2.803 -0.300", "H 2.844 -0.728 -0.277", "H -2.705 -2.542 2.032", "H -4.052 -2.799 0.049", "H -4.227 -0.773 1.342", "H 0.067 -1.071 -4.031", "H -0.837 -2.752 -2.546", "H -2.224 -0.907 -3.273", "H 1.453 1.612 2.446", "H -1.517 1.772 0.678", "H -0.637 0.615 2.740", "H 0.271 2.364 -0.241", "H 1.617 2.216 -1.082", "H 1.663 2.448 0.583", "H 2.626 2.638 2.414", "H 1.157 0.618 -2.131", "H 2.703 0.762 -2.142"], "intermediate 1": ["Si -2.384 -1.385 1.951", "O -1.326 -0.899 0.767", "Si -0.003 0.129 0.879", "O -0.257 1.721 1.297", "Si -0.293 2.608 2.683", "O -0.109 0.578 -0.829", "Si -0.293 2.118 -1.410", "O 1.526 -0.511 0.590", "F 0.172 -0.282 2.568", "F 2.551 -1.392 -3.069", "O 0.041 -1.216 -2.594", "O 3.235 0.025 -1.312", "O -0.970 -2.999 -1.077", "H -1.795 -2.437 2.813", "H -2.814 -0.233 2.776", "H -3.557 -1.951 1.243", "H -0.551 4.012 2.283", "H 1.005 2.541 3.398", "H -1.377 2.156 3.588", "H -1.588 2.726 -1.023", "H 0.823 3.010 -1.019", "H -0.273 1.976 -2.889", "H 1.951 -0.893 1.373", "H 2.892 -0.721 -2.274", "H -1.174 -2.320 -0.395", "H -0.332 -2.036 -2.104", "H 0.000 -0.455 -1.878", "H 2.569 -0.127 -0.570", "H 3.151 0.957 -1.572", "H -1.830 -3.335 -1.375", "H 1.010 -1.364 -2.817"], "saddle 2": ["Si 0.056 1.633 3.242", "O -0.072 1.441 1.612", "Si -0.259 0.149 0.580", "O -1.762 -0.346 0.078", "Si -2.850 -1.455 0.622", "O -0.099 1.201 -0.815", "Si 0.547 2.716 -0.882", "O 1.100 -0.728 0.070", "F -0.364 -0.929 1.965", "F 0.672 -0.910 -3.872", "O -1.151 0.254 -2.962", "O 1.727 -2.757 1.726", "O 2.336 -0.656 -2.019", "H -1.181 1.205 3.938", "H 1.213 0.883 3.788", "H 0.266 3.081 3.484", "H -2.270 -2.820 0.652", "H -3.985 -1.442 -0.334", "H -3.359 -1.106 1.971", "H -0.330 3.735 -0.256", "H 1.889 2.770 -0.252", "H 0.687 3.045 -2.324", "H 1.384 -1.505 0.620", "H 1.687 -0.753 -2.802", "H 2.797 0.194 -2.122", "H -0.265 -0.356 -3.442", "H -1.869 -0.354 -2.717", "H 1.563 -3.646 1.372", "H 0.923 -2.537 2.230", "H 1.757 -0.647 -1.063", "H -0.787 0.641 -2.089"], "intermediate 2": ["Si 1.694 -2.379 2.121", "O 0.730 -1.142 1.609", "Si 0.848 0.063 0.491", "O 0.364 -0.257 -1.075", "Si 1.285 -0.530 -2.437", "O 1.253 1.617 0.864", "Si 2.637 2.513 0.861", "O -0.897 0.517 0.956", "F -3.402 0.989 -2.199", "F 2.482 -0.344 0.120", "O -2.245 -1.014 -1.581", "O -2.710 -1.465 1.092", "O -2.037 2.463 -0.348", "H 0.909 -3.149 3.114", "H 2.925 -1.863 2.765", "H 2.059 -3.268 0.992", "H 2.237 0.581 -2.658", "H 2.007 -1.818 -2.348", "H 0.320 -0.587 -3.559", "H 3.635 1.955 1.805", "H 3.226 2.581 -0.498", "H 2.264 3.879 1.298", "H -1.333 1.275 0.445", "H -1.559 -0.219 1.059", "H -1.313 -0.734 -1.411", "H -3.556 -1.254 1.519", "H -2.917 0.105 -1.939", "H -2.414 -2.297 1.496", "H -2.564 -1.295 -0.691", "H -2.549 2.049 -1.078", "H -1.380 3.027 -0.785"], "saddle 3": ["Si 0.472 -2.975 1.898", "O 0.622 -1.415 1.383", "Si 1.455 -0.511 0.325", "O 0.818 -0.411 -1.183", "Si 1.332 0.096 -2.679", "O 2.367 0.724 0.841", "Si 2.299 2.217 1.545", "O -0.239 0.934 0.826", "F -2.828 0.608 -2.434", "F 2.686 -1.566 -0.002", "O -1.901 -1.221 -1.176", "O -2.539 -0.577 1.401", "O -0.995 2.384 -1.357", "H 0.457 -3.897 0.738", "H -0.810 -3.069 2.633", "H 1.596 -3.323 2.799", "H 1.981 1.422 -2.557", "H 2.299 -0.881 -3.230", "H 0.138 0.172 -3.546", "H 1.594 3.184 0.675", "H 1.651 2.148 2.874", "H 3.706 2.651 1.712", "H -0.529 1.475 0.047", "H -1.035 0.433 1.107", "H -0.938 -1.036 -1.174", "H -3.385 -0.113 1.511", "H -2.451 -0.193 -1.903", "H -2.526 -1.255 2.096", "H -2.183 -1.083 -0.238", "H -1.691 1.856 -1.802", "H -1.422 3.224 -1.131"], "the products' complex": ["Si 0.122 2.852 1.850", "O -0.929 1.599 2.096", "Si -1.478 0.123 1.793", "O -0.360 -1.024 1.826", "Si 1.201 -1.552 1.700", "O -2.351 0.039 0.431", "Si -3.075 0.993 -0.726", "O -1.589 -2.494 -0.900", "F 0.488 0.885 -0.465", "F -2.498 -0.222 2.989", "O 3.199 0.671 -0.768", "O 2.670 -1.491 -2.399", "O 0.097 -0.768 -2.109", "H -0.062 3.779 2.991", "H 1.515 2.359 1.835", "H -0.204 3.553 0.590", "H 1.371 -2.651 2.678", "H 2.130 -0.447 2.019", "H 1.445 -2.059 0.334", "H -2.774 0.405 -2.047", "H -2.546 2.371 -0.629", "H -4.536 0.988 -0.485", "H -2.287 -2.844 -1.475", "H 0.277 0.126 -1.213", "H 2.980 -0.751 -1.821", "H 2.906 -2.300 -1.920", "H 2.255 0.883 -0.598", "H -2.031 -1.820 -0.351", "H 3.550 1.439 -1.244", "H -0.486 -1.476 -1.725", "H 0.999 -1.166 -2.259"], "saddle 4": ["Si 2.905 -2.500 0.466", "O 2.534 -1.001 -0.121", "Si 1.275 0.033 -0.126", "O 0.992 0.887 1.234", "Si 0.340 0.676 2.735", "O 0.014 -0.229 -1.114", "Si -0.543 -0.409 -2.646", "O 1.989 1.282 -1.070", "F 0.466 3.021 -1.761", "F 0.342 -1.548 1.011", "O -3.105 0.370 0.020", "O -1.986 -1.824 0.582", "O -1.662 2.651 0.000", "H 2.839 -2.543 1.944", "H 2.042 -3.548 -0.125", "H 4.307 -2.754 0.050", "H 0.451 1.992 3.411", "H -1.090 0.300 2.668", "H 1.098 -0.324 3.521", "H 0.559 -0.232 -3.622", "H -1.115 -1.769 -2.790", "H -1.599 0.597 -2.900", "H 2.842 1.626 -0.762", "H -3.548 0.307 -0.841", "H -0.924 -1.698 0.778", "H -2.535 1.185 -0.031", "H 1.147 2.316 -1.483", "H -2.411 -2.155 1.391", "H -2.420 -0.904 0.353", "H -0.947 2.788 -0.656", "H -2.257 3.408 -0.116"]}, "run_times": ["search by a learned potential (OrbMol-v2) plus a model of solvation (31 atoms): 664 s on 32 vCPUs (Intel Xeon).", "convergence of saddles, with the descents to their ends, by B3LYP-D4 in C-PCM water, in PySCF, 5 runs (31 atoms): 711 to 1,460 s each on 16 vCPUs (AMD EPYC, Intel Xeon).", "relaxation of the lowest candidates by B3LYP-D4 in C-PCM water, in PySCF, 5 runs (31 atoms): 275 to 667 s each on 16 vCPUs (AMD EPYC, Intel Xeon).", "vibrations by B3LYP-D4 in C-PCM water, in PySCF, 8 runs (31 atoms): 662 to 1,108 s each on 32 vCPUs (AMD EPYC, Intel Xeon).", "def2-TZVPD single points in PySCF, in four functionals in SMD water, and in ωB97M-V also in C-PCM and a vacuum, 11 runs (31 atoms): 620 to 1,227 s each on 8 vCPUs (AMD EPYC, Intel Xeon).", "search by a learned potential (OrbMol-v2) plus a model of solvation, 4 runs (13 to 18 atoms): 159 to 213 s each on 16 vCPUs (AMD EPYC).", "relaxation of the lowest candidates by B3LYP-D4 in C-PCM water, in PySCF, 2 runs (17 to 18 atoms): 213 to 395 s each on 8 vCPUs (AMD EPYC).", "vibrations by B3LYP-D4 in C-PCM water, in PySCF, 2 runs (17 to 18 atoms): 227 to 315 s each on 16 vCPUs (AMD EPYC).", "relaxation of the lowest candidates by B3LYP-D4 in C-PCM water, in PySCF, 4 runs (2 to 13 atoms): 12 to 132 s each on 4 vCPUs (AMD EPYC).", "vibrations by B3LYP-D4 in C-PCM water, in PySCF, 4 runs (2 to 13 atoms): 7 to 180 s each on 4 vCPUs (AMD EPYC).", "def2-TZVPD single points in PySCF, in four functionals in SMD water, and in ωB97M-V also in C-PCM and a vacuum, 6 runs (2 to 18 atoms): 11 to 286 s each on 4 vCPUs (AMD EPYC).", "search by a learned potential (OrbMol-v2) plus a model of solvation, 2 runs (2 to 3 atoms): 10 to 11 s each on 4 vCPUs (AMD EPYC)."]}